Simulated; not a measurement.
{"formula": "BaPtSi", "space_group": "P2_13", "property": "Seebeck coefficient against doping and temperature", "of": {"carriers": "electrons"}, "method": {"name": "Boltzmann equation at a constant relaxation time, on r²SCAN's bands with spin–orbit coupling", "program": "The DFT code and BoltzTraP2 26.3.1", "known_error": "In our tests on six undoped semimetals at 300 K, it had the wrong sign in four, and missed the measured coefficients by 9 to 177 μV/K. In later tests with the DFT code on ScAs and WSi₂, whose bands overlap by over 1 eV, it had the right signs, and missed their small coefficients by up to 7 μV/K. Our only test on a doped crystal whose bands overlap by over 0.1 eV in r²SCAN was Cu₃SbSe₄, which is really a semiconductor, and there it missed measured coefficients by up to 340 μV/K."}, "notes": ["Each mass is that of one parabolic band with as many electrons and the same conductivity or Seebeck coefficient. Those are of the electrons alone, and count the undoped crystal's own among them.", "While one sign of carrier conducts, the coefficient depends on how the relaxation time changes with energy, and not on its length. The second set of values has scattering in proportion to the density of states, which in doped crystals missed measurements by more, nearly always falling short, and sometimes had the wrong sign. Among undoped semimetals it had the measured sign in CoSi, NbP, NbAs, TaAs and ScAs, but on r²SCAN's bands not in Fe₂VAl.", "Doping only moves the Fermi level in the static crystal's bands, which is crude at 10²¹ per cm³. Phonon drag and polarons are left out, and whether the crystal can be so doped or so heated isn't calculated."], "caution": "Some of these results are doubtful; see the notes after them.", "structure": {"cell": {"a": 6.677}, "sites": [["Ba", "4a", 0.3634, 0.3634, 0.3634], ["Pt", "4a", 0.0944, 0.0944, 0.0944], ["Si", "4a", 0.6528, 0.6528, 0.6528]], "relaxed_in": "r²SCAN", "starting_structure": "a calculated one from the Materials Project"}, "values": {"net_doping_per_cm3": [1e+18, 1e+19, 1e+20, 1e+21], "seebeck_coefficient_microvolt_per_K": {"300 K": [5, 5, 5, 5], "600 K": [10, 10, 9, 7], "900 K": [14, 14, 14, 8]}, "seebeck_coefficient_with_scattering_by_density_of_states_microvolt_per_K": {"300 K": [-10, -10, -10, -6], "600 K": [-19, -19, -19, -15], "900 K": [-27, -27, -26, -20]}, "conductivity_over_relaxation_time_1e18_per_ohm_m_s": {"300 K": [110, 110, 110, 97], "600 K": [110, 110, 110, 98], "900 K": [110, 110, 110, 100]}, "undoped_seebeck_coefficient_microvolt_per_K": {"300 K": 5, "600 K": 10, "900 K": 14}, "undoped_seebeck_coefficient_with_scattering_by_density_of_states_microvolt_per_K": {"300 K": -10, "600 K": -19, "900 K": -27}, "undoped_conductivity_over_relaxation_time_1e18_per_ohm_m_s": {"300 K": 110, "600 K": 110, "900 K": 110}, "undoped_carriers_of_each_sign_per_cm3": {"300 K": 1e+21, "600 K": 1.1e+21, "900 K": 1.1e+21}, "fermi_level_above_the_conduction_band_bottom_eV": {"300 K": [0.26, 0.26, 0.27, 0.39], "600 K": [0.27, 0.27, 0.28, 0.4], "900 K": [0.28, 0.28, 0.29, 0.41]}, "conductivity_mass_in_electron_masses": {"300 K": [0.7, 0.7, 0.7, 0.68], "600 K": [0.71, 0.71, 0.7, 0.69], "900 K": [0.71, 0.71, 0.71, 0.71]}, "seebeck_mass_in_electron_masses": {"300 K": [0.97, 0.97, 0.94, 0.73], "600 K": [0.95, 0.95, 0.93, 0.74], "900 K": [0.9, 0.89, 0.88, 0.73]}, "overlap_of_these_bands_eV": 0.82}, "ground_state": {"method": "r²SCAN", "program": "dft", "energy_above_hull_meV_per_atom": 0, "magnetic_order": "none"}, "notes_on_the_results": {"notes": ["The undoped crystal's own electrons and holes change the coefficient by 10 μV/K or more up to 10²¹ per cm³ at 300 K, up to 10²¹ at 600 K and up to 10²¹ at 900 K, and the second set's often at heavier doping and lower temperature too. Those values, of which some even have their sign reversed, hang on the overlap, and on giving electrons and holes the same relaxation time. HSE06 gives these bands no gap.", "The bands have an overlap of 0.82 eV, against an overlap of 0.72 eV without spin–orbit coupling. A narrow gap or an overlap can change much with the method, and these results with it.", "Within 0.3 eV of their bottom, the conduction bands have minima at a point near k = (0.17, 0.12, 0) (12 valleys, with one spin). Here k is in the reciprocal axes of the conventional cell. Valleys with a barrier of under 15 meV between them count as one. Where the coupling parts the spins, a valley that is named for a point may lie beside it.", "BoltzTraP2 interpolated the bands from 570 k-points that symmetry leaves distinct, and misses further points in and around the overlap by about 3 meV.", "If the real crystal has a gap, even HSE06 may leave it too narrow or closed, since the structure was relaxed without one, which can move the bonds that set it.", "The undoped values hang on the overlap, and the coefficient above all on the assumption that electrons and holes have the same relaxation time. At 300, 600 and 900 K the two sets disagree even in its sign, so the bands alone don't settle it.", "No doping that was calculated gives the coefficient the carriers' own sign, so they have no power factor."]}, "run_times": {"this_property": ["r²SCAN+SOC single point with band energies, 4 runs (12 atoms, 250 k-points): from 31 s (bands at 15 k-points) to 3.0 min (bands at 253 k-points) on 16 vCPUs, summing to 8.3 min.", "BoltzTraP2, band interpolation and Boltzmann transport (12 atoms, 24 bands, 570 irreducible k-points): 13 s on 4 vCPUs (AMD EPYC).", "BoltzTraP2, band interpolation and search for valleys (12 atoms, 24 bands, 570 irreducible k-points): 10 s on 4 vCPUs (AMD EPYC).", "Together these used 2.3 vCPU-hours."]}}